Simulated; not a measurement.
{"formula": "GdFePoO6", "space_group": "P-31c", "property": "a calculation that gave no result", "of": {"calculation": "magnetocrystalline anisotropy", "settings": {"functional": "r2SCAN", "self-consistent": true}}, "method": {"name": "magnetocrystalline anisotropy, for the crystal as relaxed in r²SCAN+U (U = 2.5 eV on Fe)", "program": "dft"}, "notes": ["The remaining notes are on the crystal's structure and ground state.", "Nearly all the compounds of Po from which the hull is built are copies of like elements' compounds, so a missing competing phase is likelier than usual.", "Without spin–orbit coupling, the gap in r²SCAN+U of a compound of Pb, Bi or Po can be far wider than the real one, as it is in PbTe and Bi₂Te₃.", "r²SCAN+U can choose the wrong magnetic order, or give one to a crystal that really has none."], "caution": "The crystal's structure or ground state is in some doubt; see the notes after the results.", "structure": {"cell": {"a": 5.301, "c": 9.942}, "sites": [["Gd", "2b", 0, 0, 0], ["Fe", "2c", "1/3", "2/3", 0.25], ["Po", "2d", "2/3", "1/3", 0.25], ["O", "12i", -0.0018, 0.3583, 0.6377]], "relaxed_in": "r²SCAN+U (U = 2.5 eV on Fe)", "starting_structure": "a guess, made by putting other elements into another crystal's structure, with its cell estimated from like compounds, by learned potentials and a fit to DFT's volumes"}, "ground_state": {"method": "r²SCAN+U", "program": "dft", "energy_above_hull_meV_per_atom": 55, "magnetic_order": "ferromagnetic", "kind_of_order_is_decided_in_this_method": false}, "notes_on_the_results": {"notes": ["The anisotropy is not settled, since the spins' response to spin–orbit coupling comes out unstable. An unstable response may be the method's fault, or the calculated collinear order may be no minimum.", "The remaining notes are on the crystal's structure and ground state.", "The magnetic order is undecided, since the runs disagree on how the lowest states rank.", "The magnetic order is in doubt, since the runs that ranked the orders may have filled the orbitals differently."]}, "run_times": {"this_calculation": ["r²SCAN single point with force-theorem magnetic anisotropy, stopped by an error, 3 runs (18 atoms, 48 k-points, spin-polarised): 30 to 75 s each on 16 vCPUs (Intel Xeon), summing to 2.6 min."]}}